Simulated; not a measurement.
{"material": "Rh(001) on MgF₂(110) (rutile structure)", "family": "metal films on oxides and halides", "design": {"metal": "Rh(001)", "substrate": "MgF2(110)"}, "interface": "Rh(001) on MgF₂(110) (rutile structure)", "metal_structure": "fcc", "model": "A clean film on a clean face, at 0 K. It is strained to a common cell with at least six of its atoms to a layer, and never to a smaller one or a multiple of that, even where the two lattices match, so it usually meets the face at many different sites. The work of adhesion is the work to part them, or twice the metal's surface energy if that is less. The contact angle follows from it by the Young–Dupré equation.", "method": "r²SCAN+rVV10 with PAW at 450 eV, in the DFT code. The learned potential PET-MAD searched for the face's reconstruction and the film's placing, and DFT relaxed the lowest that it found, with the ceramic's lower half held and the film's outer layers rigid. There is no dipole correction. Each material's crystal and surface energy, and an insulator's band edges, were calculated once beforehand, and aren't among this design's timed runs.", "check_against_measurements": {"summary": "The work of adhesion was compared with published wetting, mostly read at second hand (Harding 1970, Ogino 1973, Li 1992, Gladkikh 2015, and others). Nearly all is of liquid drops, whose works were divided by 0.78, the median ratio of the liquids' measured tensions to the calculated surface energies. On 46 pairs, changes were 0.73 J/m² off, against 0.84 for predicting none, but changes of substrate alone were no better than predicting none, and Fe, Co and Ni on silica came out about 1 J/m² too low. So the least change is supported only for a change of metal. A single contact angle, fitted to all pairs, does better, at 0.60. Pairs that reacted in the laboratory were left out, though some are allowed here, such as Ti on MgO. The angle was not scored, and the height and the barrier are unchecked. Three pairs that were found later, on Y₂O₃ and BaTiO₃, were missed by 0.4 to 0.6 J/m², and leave those figures nearly as they are. Only 16 of the listed crystals were compared, so the rest are unchecked, as are films of Sb, Bi and compounds.", "properties": {"work of adhesion": {"bar": "missed, with an error in a change of 0.73 J/m² where at most 0.45 was allowed, and 73% of signs right where 80% were needed", "least_change_taken_as_resolved": "0.8 J/m²"}}, "failed": {"a work of adhesion's change between two substrates": "an error in a change of 0.68 J/m², against a bar of 0.45 and 0.60 for predicting no change"}}, "work_of_adhesion_J_per_m2": 0.71, "work_to_part_J_per_m2": 0.71, "work_to_part_before_sides_relax_J_per_m2": 0.87, "work_to_part_by_PET_MAD_J_per_m2": 0.32, "given_back_as_sides_relax_J_per_m2": {"film": 0.02, "ceramic": 0.14}, "contact_angle_degrees": 140, "metal_surface_energy_J_per_m2": 3.08, "ceramic_surface_energy_mean_of_both_faces_J_per_m2": 0.91, "first_layer_above_highest_ceramic_atom_angstrom": 2.11, "first_layer_to_nearest_ceramic_atom": {"Rh–F": {"least_angstrom": 2.17, "mean_angstrom": 2.82, "film_atoms": 11, "film_atoms_near_the_least": 4, "near_means_within_angstrom": 0.35}, "Rh–Mg": {"least_angstrom": 3.55, "mean_angstrom": 3.64, "film_atoms": 11, "film_atoms_near_the_least": 11, "near_means_within_angstrom": 0.35}}, "in_the_top_angstrom_of_a_cell_of_the_bare_face": "1 F", "area_angstrom2": 79.1, "film_principal_strains": [0.0282, -0.0249], "angle_as_laid_between_film_shortest_in_plane_bond_and_face_shortest_repeat_degrees": 25.5, "k_mesh": [4, 2, 1], "electron_barrier_with_HSE06_edges_eV": 3.21, "ceramic_HSE06_gap_on_its_mesh_eV": 9.54, "barrier_range_over_the_middle_atoms_eV": 1.16, "barrier_definition": "The bulk's HSE06 conduction edge, lined up on the electrostatic potential at the slab's middle atoms, less the slab's r²SCAN+rVV10 Fermi level. The range is the span of those atoms' line-ups. That span is between single sites of a thin, relaxed slab, and isn't the mean's error. In 173 test designs the innermost atoms alone moved the mean by at most about 0.25 eV.", "bulk_HSE06_and_r2SCAN_edges_seconds_on_16_CPUs": 7, "structure_relaxed_by_PET_MAD": {"cell_angstrom": [[0.0, -6.076, 0.0], [13.023, -3.038, 0.0], [0.0, 0.0, 27.786]], "elements": ["F", "F", "F", "F", "Mg", "Mg", "Mg", "Mg", "Mg", "Mg", "Mg", "Mg", "F", "F", "F", "F", "F", "F", "F", "F", "F", "F", "F", "F", "F", "F", "F", "F", "Mg", "Mg", "Mg", "Mg", "Mg", "Mg", "Mg", "Mg", "F", "F", "F", "F", "F", "F", "F", "F", "F", "F", "F", "F", "F", "F", "F", "F", "Mg", "Mg", "Mg", "Mg", "Mg", "Mg", "Mg", "Mg", "F", "F", "F", "F", "F", "F", "F", "F", "F", "F", "F", "F", "Rh", "Rh", "Rh", "Rh", "Rh", "Rh", "Rh", "Rh", "Rh", "Rh", "Rh", "Rh", "Rh", "Rh", "Rh", "Rh", "Rh", "Rh", "Rh", "Rh", "Rh", "Rh", "Rh", "Rh", "Rh", "Rh", "Rh", "Rh", "Rh", "Rh", "Rh", "Rh", "Rh", "Rh", "Rh", "Rh", "Rh", "Rh", "Rh", "Rh", "Rh", "Rh", "Rh", "Rh"], "positions_angstrom": [[3.257, -6.081, 5.5], [3.257, -3.042, 5.5], [9.768, -6.081, 5.5], [9.768, -3.042, 5.5], [3.258, -4.561, 6.635], [3.258, -1.523, 6.635], [9.77, -4.561, 6.635], [9.77, -7.6, 6.635], [6.514, -6.079, 6.85], [6.514, -3.041, 6.85], [0.003, -3.041, 6.85], [0.003, -0.003, 6.85], [1.23, -4.56, 6.673], [1.23, -1.522, 6.673], [7.742, -4.56, 6.673], [7.742, -7.598, 6.673], [5.287, -4.56, 6.669], [5.287, -1.522, 6.669], [11.799, -4.56, 6.669], [11.799, -7.598, 6.669], [3.258, -6.079, 8.052], [3.258, -3.04, 8.052], [9.77, -6.079, 8.052], [9.77, -3.04, 8.052], [6.512, -6.077, 8.766], [6.512, -3.039, 8.766], [0.001, -3.039, 8.766], [0.001, -0.0, 8.766], [6.511, -4.557, 10.04], [6.511, -1.519, 10.04], [0.0, -1.519, 10.04], [0.0, -4.557, 10.04], [3.256, -6.076, 10.04], [3.256, -3.038, 10.04], [9.767, -6.076, 10.04], [9.767, -3.038, 10.04], [4.54, -4.557, 10.04], [4.54, -1.519, 10.04], [11.052, -4.557, 10.04], [11.052, -7.596, 10.04], [1.971, -4.557, 10.04], [1.971, -1.519, 10.04], [8.483, -4.557, 10.04], [8.483, -7.596, 10.04], [6.508, -6.078, 11.361], [6.51, -3.037, 11.362], [-0.002, -3.038, 11.356], [-0.001, -0.0, 11.369], [3.25, -6.079, 12.012], [3.254, -3.03, 12.011], [9.769, -6.081, 12.011], [9.772, -3.036, 12.012], [3.256, -4.556, 13.295], [3.255, -1.51, 13.32], [9.762, -4.553, 13.299], [9.764, -7.602, 13.317], [6.509, -6.073, 13.337], [6.509, -3.038, 13.341], [-0.002, -3.035, 13.314], [0.001, 0.003, 13.36], [1.26, -4.555, 13.374], [1.261, -1.514, 13.392], [7.77, -4.557, 13.369], [7.77, -7.592, 13.384], [5.248, -4.554, 13.368], [5.249, -1.52, 13.39], [11.761, -4.553, 13.382], [11.76, -7.598, 13.392], [3.29, -6.06, 14.51], [3.239, -3.043, 14.49], [9.773, -6.071, 14.486], [9.732, -3.05, 14.515], [5.301, -8.169, 16.672], [4.121, -5.673, 16.651], [2.868, -9.243, 16.662], [8.77, -9.51, 16.652], [7.594, -7.019, 16.672], [6.45, -10.633, 16.638], [12.397, -10.918, 16.65], [11.224, -8.443, 16.681], [10.017, -12.012, 16.667], [14.689, -9.779, 16.681], [13.525, -13.392, 16.647], [4.667, -9.954, 18.494], [3.481, -7.458, 18.5], [2.298, -4.962, 18.498], [8.217, -11.314, 18.498], [7.046, -8.843, 18.506], [5.837, -6.347, 18.506], [11.764, -12.704, 18.502], [10.585, -10.227, 18.498], [9.403, -7.73, 18.502], [14.147, -11.604, 18.502], [12.952, -9.114, 18.516], [5.258, -8.147, 20.392], [4.074, -5.661, 20.392], [2.89, -9.252, 20.392], [8.809, -9.528, 20.392], [7.626, -7.042, 20.392], [6.442, -10.633, 20.392], [12.361, -10.909, 20.392], [11.177, -8.423, 20.392], [9.993, -12.014, 20.392], [14.729, -9.804, 20.392], [13.545, -13.395, 20.392], [4.666, -9.942, 22.286], [3.482, -7.456, 22.286], [2.298, -4.97, 22.286], [8.218, -11.323, 22.286], [7.034, -8.837, 22.286], [5.85, -6.352, 22.286], [11.769, -12.704, 22.286], [10.585, -10.218, 22.286], [9.401, -7.732, 22.286], [14.137, -11.599, 22.286], [12.953, -9.114, 22.286]]}, "structure_relaxed_by_DFT": {"cell_angstrom": [[0.0, -6.076, 0.0], [13.023, -3.038, 0.0], [0.0, 0.0, 27.786]], "elements": ["F", "F", "F", "F", "Mg", "Mg", "Mg", "Mg", "Mg", "Mg", "Mg", "Mg", "F", "F", "F", "F", "F", "F", "F", "F", "F", "F", "F", "F", "F", "F", "F", "F", "Mg", "Mg", "Mg", "Mg", "Mg", "Mg", "Mg", "Mg", "F", "F", "F", "F", "F", "F", "F", "F", "F", "F", "F", "F", "F", "F", "F", "F", "Mg", "Mg", "Mg", "Mg", "Mg", "Mg", "Mg", "Mg", "F", "F", "F", "F", "F", "F", "F", "F", "F", "F", "F", "F", "Rh", "Rh", "Rh", "Rh", "Rh", "Rh", "Rh", "Rh", "Rh", "Rh", "Rh", "Rh", "Rh", "Rh", "Rh", "Rh", "Rh", "Rh", "Rh", "Rh", "Rh", "Rh", "Rh", "Rh", "Rh", "Rh", "Rh", "Rh", "Rh", "Rh", "Rh", "Rh", "Rh", "Rh", "Rh", "Rh", "Rh", "Rh", "Rh", "Rh", "Rh", "Rh", "Rh", "Rh"], "positions_angstrom": [[3.257, -6.081, 5.5], [3.257, -3.042, 5.5], [9.768, -6.081, 5.5], [9.768, -3.042, 5.5], [3.258, -4.561, 6.635], [3.258, -1.523, 6.635], [9.77, -4.561, 6.635], [9.77, -7.6, 6.635], [6.514, -6.079, 6.85], [6.514, -3.041, 6.85], [0.003, -3.041, 6.85], [0.003, -0.003, 6.85], [1.23, -4.56, 6.673], [1.23, -1.522, 6.673], [7.742, -4.56, 6.673], [7.742, -7.598, 6.673], [5.287, -4.56, 6.669], [5.287, -1.522, 6.669], [11.799, -4.56, 6.669], [11.799, -7.598, 6.669], [3.258, -6.079, 8.052], [3.258, -3.04, 8.052], [9.77, -6.079, 8.052], [9.77, -3.04, 8.052], [6.512, -6.077, 8.766], [6.512, -3.039, 8.766], [0.001, -3.039, 8.766], [0.001, -0.0, 8.766], [6.511, -4.557, 10.04], [6.511, -1.519, 10.04], [0.0, -1.519, 10.04], [0.0, -4.557, 10.04], [3.256, -6.076, 10.04], [3.256, -3.038, 10.04], [9.767, -6.076, 10.04], [9.767, -3.038, 10.04], [4.54, -4.557, 10.04], [4.54, -1.519, 10.04], [11.052, -4.557, 10.04], [11.052, -7.596, 10.04], [1.971, -4.557, 10.04], [1.971, -1.519, 10.04], [8.483, -4.557, 10.04], [8.483, -7.596, 10.04], [6.51, -6.079, 11.342], [6.51, -3.036, 11.341], [-0.002, -3.039, 11.344], [-0.001, -0.001, 11.348], [3.249, -6.08, 11.992], [3.253, -3.03, 11.989], [9.764, -6.082, 11.989], [9.766, -3.035, 11.993], [3.25, -4.559, 13.274], [3.254, -1.51, 13.295], [9.763, -4.552, 13.277], [9.756, -7.605, 13.294], [6.508, -6.073, 13.336], [6.504, -3.041, 13.335], [-0.009, -3.042, 13.34], [-0.004, -0.003, 13.353], [1.258, -4.561, 13.332], [1.262, -1.518, 13.347], [7.772, -4.555, 13.318], [7.767, -7.597, 13.342], [5.242, -4.557, 13.316], [5.245, -1.517, 13.345], [11.752, -4.555, 13.331], [11.748, -7.605, 13.344], [3.279, -6.061, 14.507], [3.246, -3.043, 14.472], [9.763, -6.072, 14.466], [9.731, -3.048, 14.516], [5.294, -8.169, 16.648], [4.12, -5.682, 16.609], [2.865, -9.245, 16.617], [8.763, -9.514, 16.608], [7.596, -7.025, 16.646], [6.443, -10.638, 16.618], [12.382, -10.926, 16.624], [11.227, -8.44, 16.642], [10.015, -12.023, 16.618], [14.684, -9.791, 16.648], [13.532, -13.384, 16.626], [4.662, -9.951, 18.455], [3.483, -7.461, 18.466], [2.304, -4.971, 18.458], [8.226, -11.323, 18.456], [7.05, -8.852, 18.47], [5.838, -6.345, 18.47], [11.76, -12.7, 18.465], [10.584, -10.225, 18.457], [9.405, -7.736, 18.464], [14.151, -11.612, 18.466], [12.953, -9.116, 18.479], [5.259, -8.151, 20.355], [4.076, -5.665, 20.355], [2.892, -9.256, 20.355], [8.811, -9.532, 20.355], [7.627, -7.046, 20.355], [6.443, -10.636, 20.355], [12.363, -10.913, 20.355], [11.179, -8.427, 20.355], [9.995, -12.018, 20.355], [14.731, -9.808, 20.355], [13.547, -13.398, 20.355], [4.668, -9.946, 22.249], [3.484, -7.46, 22.249], [2.3, -4.974, 22.249], [8.219, -11.327, 22.249], [7.035, -8.841, 22.249], [5.851, -6.355, 22.249], [11.771, -12.708, 22.249], [10.587, -10.222, 22.249], [9.403, -7.736, 22.249], [14.139, -11.603, 22.249], [12.955, -9.117, 22.249]]}, "run_times": ["search of a film's placings with PET-MAD (116 atoms): 56 s on 16 vCPUs (Intel Xeon).", "r²SCAN+rVV10 relaxation of a slab, 5 runs (44 to 116 atoms): 51 to 327 s each on 16 vCPUs (AMD EPYC, Intel Xeon).", "r²SCAN+rVV10 levels of a slab (116 atoms): 75 s on 16 vCPUs (Intel Xeon)."]}